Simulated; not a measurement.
{"formula": "BeSiN2", "space_group": "I-42d", "property": "point defect", "of": {"defect": "Be vacancy"}, "method": {"name": "HSE06 supercell at one k-point, with the atoms held where r²SCAN left them after a search in PBEsol, and corrected for its size", "program": "VASP 6.6.1, with our DFT code for the band gap and the permittivities, and pydefect 0.10.1 for the correction", "known_error": "This sort of defect wasn't checked systematically, but donors' levels deeper than 0.1 eV were 0.3 eV from measured ones on average, and anion vacancies' 0.5 eV; it binds localised holes less deeply than our study in r²SCAN, by up to 2 eV in the widest gaps."}, "notes": ["Charges from +4 to −2 were calculated, in a supercell of 96 atoms whose images lie 9.5 Å apart. There, at one mean-value k-point, away from Γ, VASP relaxed 33 defect structures with PBEsol, and then, with r²SCAN, the best at each charge that the defect held. A relaxation stops, often at its first step in the second functional, once it is predicted to gain under 4 meV more in the first or 8 meV in the second, and that gain is counted. One that runs out of steps may have up to 50 meV left. The size correction (after Kumagai and Oba) uses a static permittivity of 8.2 to 8.4 by axis.", "At a charge of 0 or above, the vacancy's holes can bond the anions around it in many ways. So further starting structures brought those anions together, or moved one towards the empty site. The most promising new structures, if any, were also relaxed in r²SCAN, and count where it finds them clearly lower. A still lower one isn't ruled out.", "The remaining notes are on the crystal's structure and ground state.", "The gap in r²SCAN is typically 20 to 30% too narrow, by our tests."], "caution": "Some of these results are doubtful; see the notes after them.", "structure": {"cell": {"a": 4.051, "c": 8.116}, "sites": [["Be", "4a", 0, 0, 0], ["Si", "4b", 0, 0, 0.5], ["N", "8d", 0.2558, 0.25, 0.125]], "relaxed_in": "r²SCAN", "starting_structure": "a calculated one from the Alexandria database"}, "values": {"host_band_gap_eV": 4.87, "stable_charges": null, "transition_levels": [{"charges": "+4/-1", "above_valence_band_eV": null, "below_conduction_band_eV": null}, {"charges": "-1/-2", "above_valence_band_eV": 2.28, "below_conduction_band_eV": 2.59}]}, "ground_state": {"method": "r²SCAN", "program": "our DFT code", "energy_above_hull_meV_per_atom": 0, "magnetic_order": "none"}, "notes_on_the_results": {"notes": ["VASP then ran HSE06 on five of the defect's structures and on the perfect cell, with the atoms held. Those are the states that were stable in r²SCAN or might become so, and the hybrid hasn't tested any other charge. The valence-band top is the perfect cell's highest level, moved by r²SCAN's step from its k-point to the true top, and the gap of 4.9 eV is HSE06's by our DFT code.", "As the Fermi level rises through the gap, the defect's charge seems to go from +4 to −1, then −2. (+4/−1) isn't settled: at a charge of +3, no state was found that holds its electron, but with a calculated band mass of 0.36 free-electron masses that would be bound too tightly for a hydrogen-like model. Whatever that state's energy, the charges +4 and +2 cross 0.85 eV above the valence-band top and 4.02 eV below the conduction-band bottom. The charge of +4 may not be stable at all, since the state at a charge of 0 may lie lower. The charge of −1 may not be stable at all, since the state at a charge of +1 may lie lower. (−1/−2) lies 2.28 eV above the valence-band top and 2.59 eV below the conduction-band bottom.", "Counting from the valence-band top, the study from r²SCAN's energies, in the same gap, has (+4/−1) unsettled at 0.77 eV; (−1/−2) at 2.68 eV. That study's energy at a charge of −1 isn't plain r²SCAN's, whose self-interaction tends to spread a carrier. The trapped hole's energy is taken from its orbital, as calculated in the same structure without that carrier. Not all of that study's levels are settled.", "At a charge of −2, its 4 nearest N (at first 1.77 Å away) move about 0.15 Å outwards. At a charge of −1, with one unpaired electron and 69% of the atoms' spin on one N, its 4 nearest N (at first 1.77 Å away) move about 0.15 Å outwards. At a charge of +4, one N atom nearby moves 1.9 Å, into the empty site, and then has 3 N at 1.53 to 1.57 Å.", "At a charge of +2, HSE06 leaves a force of 0.7 eV/Å, net of any in the perfect cell, on an atom of a localised state that misses being stable by 0.07 eV, so that state might gain up to some tenths of an eV by relaxing. With self-interaction taken out, the study in r²SCAN traps a hole 2.68 eV from the valence-band top, at a charge of −1. Methods can differ by half an eV or more on such a carrier, even on one structure.", "These further numbers aren't settled. By HSE06's own states, at +4, +2, −1 and −2, (+4/−1) lies 0.81 eV above the valence-band top.", "At a charge of +4 it has in effect become N on Be's site beside a vacancy of N. No barrier to that change was calculated, so a plain vacancy may persist, with other levels. Only the nearest neighbours are listed, so longer bonds may be left out.", "HSE06 often makes so wide a gap too narrow, by a few tenths of an eV or, in the widest, by over 2 eV, so levels may lie further from one edge or both than is given, and one just inside the true gap may be missed.", "Another form of this crystal is 2 meV per atom lower, so this one may be unstable to a distortion that this supercell can't hold."]}, "run_times": {"this_property": ["Our DFT code, r²SCAN single point (8 atoms, 128 k-points): 5 s on 4 vCPUs (Intel Xeon).", "Our DFT code, HSE06 single point with band energies (8 atoms, 75 k-points, bands at 1 k-point): 8 s on 16 vCPUs (Intel Xeon).", "Our DFT code, r²SCAN single point with band energies (8 atoms, 245 k-points, bands at 4 k-points): 5 s on 4 vCPUs (Intel Xeon).", "Our DFT code, r²SCAN DFPT Γ-point phonons, permittivity and Born charges with their ground state (8 atoms, 128 k-points, further k-points of its own for the field's response): 17 s on 4 vCPUs (AMD EPYC).", "pydefect, finite-size charge corrections, 43 runs: 1 to 4 s each on 4 vCPUs, summing to 1.7 min.", "Its runs, timed or not, include those on the perfect crystal, and the semilocal search for the defect's structures."]}}